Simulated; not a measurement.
{"formula": "Cd(C2H6OS)2(SCN)2", "space_group": "P-1", "property": "spin–orbit splittings at the band edges", "method": {"name": "r²SCAN with spin–orbit coupling", "program": "dft", "known_error": "In our tests on 11 semiconductors with no atom heavier than tellurium, r²SCAN's split-off energies were typically 5% under the measured ones (in Carrier and Wei, arXiv:cond-mat/0403409), while its gaps are usually too narrow, and its spin splittings have had only one test against measurement (Sakano et al., arXiv:1205.3005)."}, "notes": ["The bands, and so the gap, were made self-consistent with spin–orbit coupling, with no atom moved.", "The crystal has an inversion, which with time reversal keeps every level twofold, so no band's spins are split.", "Coordinates of k are in the reciprocal axes of the conventional cell.", "The remaining notes are on the crystal's structure and ground state.", "The gap in r²SCAN+rVV10 is typically 20 to 30% too narrow, by our tests."], "structure": {"cell": {"a": 5.837, "b": 7.786, "c": 8.081, "alpha": 112.37, "beta": 103.79, "gamma": 95.83}, "sites": [["N", "2i", 0.2532, 0.8104, 0.897], ["H", "2i", 0.0358, 0.7978, 0.5293], ["H", "2i", 0.1573, 0.435, 0.5891], ["H", "2i", 0.1198, 0.6043, 0.3608], ["H", "2i", 0.3203, 0.0752, 0.5406], ["H", "2i", 0.5257, 0.3003, 0.6869], ["H", "2i", 0.51, 0.1205, 0.772], ["Cd", "1a", 0, 0, 0], ["C", "2i", 0.0281, 0.332, 0.6006], ["C", "2i", 0.4078, 0.1806, 0.6843], ["C", "2i", 0.4116, 0.7742, 0.8327], ["O", "2i", -0.0069, 0.8984, 0.2345], ["S", "2i", 0.181, 0.2736, 0.7857], ["S", "2i", 0.3739, 0.284, 0.2615]], "relaxed_in": "r²SCAN+rVV10", "starting_structure": "a measured one from the Crystallography Open Database"}, "values": {"r²SCAN_gap_without_the_coupling_eV": 4.37, "r²SCAN_gap_with_the_coupling_eV": 4.37, "valence_top_at": "zone-boundary point k = (0, 0, 0.5)", "conduction_bottom_at": "near k = (−0.02, 0.1, 0.31)", "valence_spin_splitting_meV": 0, "valence_spin_splitting_coefficient_α_eV_Å": 0, "conduction_spin_splitting_meV": 0, "conduction_spin_splitting_coefficient_α_eV_Å": 0}, "ground_state": {"method": "r²SCAN+rVV10", "program": "dft", "energy_above_hull_meV_per_atom": 238, "magnetic_order": "none"}, "notes_on_the_results": {"notes": ["Without the coupling, neither edge is a threefold level that lies clear of the other bands, so no split-off energy is given.", "The remaining notes are on the crystal's structure and ground state.", "Its volume ends 6% smaller than in the measured structure from which it began. The calculation leaves out thermal and zero-point expansion."]}, "run_times": {"this_property": ["r²SCAN single point, 2 runs (27 atoms): 5 s (36 k-points) and 13 s (140 k-points) on 16 vCPUs (AMD EPYC).", "r²SCAN single point with band energies, 3 runs (27 atoms, 36 k-points): from 7 s (bands at 24 k-points) to 13 s (bands at 144 k-points) on 16 vCPUs (AMD EPYC), summing to 27 s.", "r²SCAN+SOC single point with band energies (27 atoms, 36 k-points, with a search for the band edges over many further k-points): 16 s on 16 vCPUs (AMD EPYC).", "Together these used 16 vCPU-minutes."]}}